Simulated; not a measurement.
{"formula": "Ca2Rh2GaSn3", "space_group": "Cm", "property": "electric field gradients and quadrupole couplings", "method": {"name": "r²SCAN", "program": "dft", "known_error": "In our tests on 74 crystals, 83 quadrupole couplings of various elements lay typically 10% from the measured ones, and within 25% four times in five, though small ones can be far off."}, "notes": ["The gradients are for atoms at rest. Vzz is the tensor's principal value of largest size. A coupling is the size of eQVzz/h, for the isotope's tabulated quadrupole moment Q (Stone, IAEA, INDC(NDS)-0833, 2021). A site's number counts its element's sites in the structure's order.", "Spin–orbit coupling is left out, which can move the gradients at and beside Sn. In our tests it moved some heavy elements' by next to nothing, and Bi's in Bi₂Se₃ by over half."], "caution": "Some of these results are doubtful; see the notes after them.", "structure": {"cell": {"a": 10.775, "b": 4.329, "c": 7.339, "beta": 90.08}, "sites": [["Ca", "2a", 0, 0, 0], ["Ca", "2a", 0.1333, 0, 0.5223], ["Rh", "2a", 0.2722, 0, 0.9961], ["Rh", "2a", 0.8503, 0, 0.5076], ["Ga", "2a", 0.7223, 0, 0.808], ["Sn", "2a", 0.4163, 0, 0.3001], ["Sn", "2a", 0.4213, 0, 0.7066], ["Sn", "2a", 0.7069, 0, 0.2013]], "relaxed_in": "r²SCAN", "starting_structure": "a calculated one from the Open Quantum Materials Database"}, "values": {"sites": {"Ca1": {"Vzz_1e21_V_per_m2": -2.73, "asymmetry": 0.76, "isotope": "43Ca", "quadrupole_coupling_size_MHz": 2.69, "highest_NQR_line_MHz": 0.541}, "Ca2": {"Vzz_1e21_V_per_m2": 2.48, "asymmetry": 0.96, "isotope": "43Ca", "quadrupole_coupling_size_MHz": 2.44, "highest_NQR_line_MHz": 0.472}, "Rh1": {"Vzz_1e21_V_per_m2": -3.9, "asymmetry": 0.19}, "Rh2": {"Vzz_1e21_V_per_m2": -4.35, "asymmetry": 0.44}, "Ga": {"Vzz_1e21_V_per_m2": 8.16, "asymmetry": 0.14, "Vzz_axis": "at 63° to its shortest bond (to Rh)", "isotope": "69Ga", "quadrupole_coupling_size_MHz": 33.8, "highest_NQR_line_MHz": 16.9}, "Sn1": {"Vzz_1e21_V_per_m2": 14.5, "asymmetry": 0.15}, "Sn2": {"Vzz_1e21_V_per_m2": 10.3, "asymmetry": 0.54}, "Sn3": {"Vzz_1e21_V_per_m2": 15.5, "asymmetry": 0.01}}}, "ground_state": {"method": "r²SCAN", "program": "dft", "energy_above_hull_meV_per_atom": 23, "magnetic_order": "none"}, "notes_on_the_results": {"notes": ["By Löwdin's projections, Ga's p orbital along the axis of Vzz holds 0.68 electrons, and the two across it 0.80 each on average. These counts move charge from anions to cations, so they compare only between sites with like neighbours, and to about 0.03 electron. In our tests an imbalance of under 0.2 electron followed the gradient poorly.", "At Ca1, Ca2, Rh1, Rh2, Sn1, Sn2 and Sn3, a coarser mesh of k-points may change the gradient by up to a quarter, or by 0.04 × 10²¹ V/m² where it is small.", "Where the asymmetry is near 1, Vzz's sign and axis say little."]}, "run_times": {"this_property": ["r²SCAN single point with electric field gradients, 2 runs (8 atoms): 28 s (1,080 k-points) and 46 s (2,304 k-points) on 16 vCPUs (AMD EPYC).", "r²SCAN single point (8 atoms, 540 k-points): 22 s on 16 vCPUs (AMD EPYC).", "Together these used 26 vCPU-minutes."]}}